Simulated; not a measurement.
{"formula": "CsCaPS4", "space_group": "P2_1/m", "property": "orbital make-up of the electronic states", "method": {"name": "r²SCAN+rVV10, with Löwdin's projections of the states", "program": "our DFT code", "known_error": "In our tests on 61 crystals, our DFT code and VASP agreed within 0.05 eV on a centre and 1 point on a share nine times in ten, but another choice of orbitals often changes a share by 10 to 60% of itself, and typically moves a centre by 0.1 eV, or by 0.3 for an early metal's d and 0.7 for a metal's p."}, "notes": ["Our DFT code projects the states on free atoms' orbitals, made orthogonal by Löwdin's method, and our own script averages over energy, so counts and shares are approximate.", "A shell's centre is the mean energy of the middle 80% of its filled states, over all its element's atoms, and its marks are the means around their 10% and 90% points. Its count includes its share of the bonds, so a formally empty shell has one too.", "Energies are from the valence-band top, and states are counted down to −17 eV. A shell may have gaps between its marks, so its centre is a mean and needn't be a level. Weight in a distant band can pull a mark far out, and the centre too.", "The shares of the highest filled and the lowest empty state are means over any states that are degenerate with them. Those within 0.3 eV can differ, since a flatter band nearby can outweigh that state.", "The empty d shell of Ca is projected on for the shares, and not for the counts.", "The empty d shell of Cs isn't projected on, so the other atoms' shares take in part of that weight.", "The d shell of Ca is wide enough to take in part of the neighbours' states, so its weight in the filled states can be too high.", "These states are calculated without spin–orbit coupling, which would split Cs 5p.", "The remaining notes are on the crystal's structure and ground state.", "The gap in r²SCAN+rVV10 is typically 20 to 30% too narrow, by our tests."], "caution": "Some of these results are doubtful; see the notes after them.", "structure": {"cell": {"a": 6.349, "b": 6.716, "c": 9.302, "beta": 109.45}, "sites": [["Cs", "2e", 0.216, 0.25, 0.4295], ["Ca", "2e", 0.2693, 0.25, 0.9574], ["P", "2e", 0.6962, 0.25, 0.8273], ["S", "2e", 0.8898, 0.25, 0.0515], ["S", "2e", 0.8859, 0.25, 0.6887], ["S", "4f", 0.5097, 0.506, 0.2117]], "relaxed_in": "r²SCAN+rVV10", "starting_structure": "a calculated one from the Alexandria database"}, "values": {"filled_shells": {"Cs 5p": {"electrons_per_atom": 6.0, "centre_eV": -7.49, "lower_mark_eV": -7.8, "upper_mark_eV": -6.9}, "P 3p": {"electrons_per_atom": 2.8, "centre_eV": null, "lower_mark_eV": null, "upper_mark_eV": -4.3}, "S 3p": {"electrons_per_atom": 4.8, "centre_eV": -1.91, "lower_mark_eV": -5.3, "upper_mark_eV": -0.4}}, "shares_within_0.3_eV_of_the_valence_band_top_percent": {"S 3p": 96, "Ca 3d": 3, "the rest": 2}, "shares_within_0.3_eV_of_the_conduction_band_bottom_percent": {"S 3p": 39, "Ca 3d": 16, "P 3p": 2, "the rest": 43}, "shares_of_the_highest_filled_state_percent": {"S 3p": 98, "Ca 3d": 1, "the rest": 1}, "shares_of_the_lowest_empty_state_percent": {"S 3p": 41, "Ca 3d": 13, "P 3p": 1, "the rest": 46}}, "ground_state": {"method": "r²SCAN+rVV10", "program": "our DFT code", "energy_above_hull_meV_per_atom": 0, "magnetic_order": "none"}, "notes_on_the_results": {"notes": ["Part of P 3p lies far down, among the s bands, which pull its lower mark down to −12.4 eV, and can pull its centre too, which comes out at −7.47 eV, so neither is given as a value.", "The highest energy at which Cs 5p holds most of the states is −7.10 eV, with no empty range between that and the next filled states.", "The rest of the states lies in shells that aren't named, such as most elements' outer s, or in no orbital, as between the atoms. At the conduction-band bottom it is so large that the named shells are a poor description. Most metals' empty p shells aren't projected on, so their neighbours' counts and shares take in part of that weight."]}, "run_times": {"this_property": ["Our DFT code, r²SCAN+rVV10 single point with density of states, 2 runs (14 atoms, 60 k-points, 630-point k-mesh for the density of states): 52 to 57 s each on 16 vCPUs (Intel Xeon).", "Of these, the runs added for the analysis of the shells (methods run: r²SCAN+rVV10) used 14 vCPU-minutes.", "Of these, the runs added for the analysis of the band edges (methods run: r²SCAN+rVV10) used 15 vCPU-minutes.", "A calculation may also rest on runs that weren't added for it."]}}